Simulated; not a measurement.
{"formula": "US2Br2", "space_group": "C2/m", "property": "band gap", "method": {"name": "HSE06, without phonons or spin–orbit coupling", "program": "dft", "known_error": "We have no test on such magnets, and in our tests on four magnetic dioxides of actinides HSE06 missed the measured gap by 0.3 eV on average."}, "notes": ["Whether the gap is direct is judged in the zone of the magnetic cell, which is twice as large as the crystal's primitive cell and folds its bands.", "Spin–orbit coupling, which is left out, splits a partly filled f shell, and may change this gap markedly.", "The remaining notes are on the crystal's structure and ground state.", "A partly filled 5f shell has several states in r²SCAN, and a calculation can end in one that is up to 0.1 eV per atom above the lowest, with another gap and another ranking of the magnetic orders.", "The ground state's moments on uranium are the spins alone, without the orbital moments that spin–orbit coupling brings. The real moments on uranium, and their order, may be quite different, or they may vanish.", "r²SCAN puts the filled 5f levels of uranium too high and the empty ones too low, so the real gap may be much wider than r²SCAN's, as it was by 1.5 to 2 eV in our tests of three dioxides.", "r²SCAN+rVV10 can choose the wrong magnetic order, or give one to a crystal that really has none."], "structure": {"cell": {"a": 7.089, "b": 12.799, "c": 7.033, "beta": 111.78}, "sites": [["U", "4g", 0, 0.1447, 0], ["S", "4i", 0.1325, 0, 0.3139], ["S", "4i", 0.311, 0, 0.1399], ["Br", "8j", 0.2366, 0.1985, 0.7483]], "relaxed_in": "r²SCAN+rVV10", "starting_structure": "a calculated one, made by putting other elements into a structure from the Materials Project or the Crystallography Open Database and relaxing it with the learned potential PET-OMat"}, "values": {"band_gap_eV": 2.66, "gap_type": "indirect", "least_direct_gap_eV": 2.74, "band_gap_with_spin_orbit_eV": null}, "ground_state": {"method": "r²SCAN+rVV10", "program": "dft", "energy_above_hull_meV_per_atom": 0, "band_gap_eV": 0.99, "band_gap_with_spin_orbit_eV": 0.9, "magnetic_order": "antiferromagnetic"}, "notes_on_the_results": {"notes": ["HSE06 with spin–orbit coupling isn't set up here for magnets. The change that the coupling makes in r²SCAN+rVV10 would leave a gap of 2.57 eV, but what it does to this partly filled shell there needn't hold in HSE06."]}, "run_times": {"this_property": ["HSE06 single point with band energies, 2 runs (20 atoms, 12 k-points, bands at 8 k-points, spin-polarised): 15 to 17 min each on 16 vCPUs (Intel Xeon).", "PBEsol+U single point, 2 runs (20 atoms, 4 k-points, spin-polarised): 36 to 59 s each on 4 vCPUs (Intel Xeon).", "PBEsol+U search for the lowest filling of the orbitals (20 atoms, 4 k-points, spin-polarised, light settings): 2.5 min on 4 vCPUs (Intel Xeon).", "Together these used 8.7 vCPU-hours."]}}